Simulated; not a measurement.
{"formula": "Be2Br3Cl", "space_group": "Cm", "property": "band gap", "method": {"name": "HSE06, without phonons or spin–orbit coupling, but for the values that name the coupling", "program": "dft"}, "notes": ["HSE06's band edges were sought on its k-mesh, at points where the ground state's bands lie at or near their edges, and where its own levels pointed to a narrower gap. So a place that symmetry doesn't fix is usually taken from those bands, and is only rough.", "Coordinates of k are in the reciprocal axes of the conventional cell."], "structure": {"cell": {"a": 11.634, "b": 5.437, "c": 5.425, "beta": 117.94}, "sites": [["Be", "4b", 0, 0.2458, 0], ["Br", "2a", 0.1181, 0, 0.8902], ["Br", "2a", 0.3806, 0, 0.6641], ["Br", "2a", 0.6165, 0, 0.3391], ["Cl", "2a", 0.8956, 0, 0.0946]], "relaxed_in": "r²SCAN+rVV10", "starting_structure": "a calculated one from the Open Quantum Materials Database"}, "values": {"band_gap_eV": 6.75, "gap_type": "indirect", "valence_top_at": "near k = (0.19, 0, −0.54)", "conduction_bottom_at": "Γ", "least_direct_gap_eV": 6.86, "least_direct_gap_at": "Γ", "band_gap_with_spin_orbit_eV": 6.72}, "ground_state": {"method": "r²SCAN+rVV10", "program": "dft", "energy_above_hull_meV_per_atom": 7, "band_gap_eV": 6.03, "magnetic_order": "none"}, "notes_on_the_results": {"notes": ["The gap with spin–orbit coupling is HSE06's, less the 0.03 eV that the coupling takes from the gap in r²SCAN on this structure."], "on_the_method": {"known_error": "In our tests on 19 halides to which it gave over 6 eV, HSE06 was 2 eV narrower than the measured gap on average."}}, "run_times": {"this_property": ["HSE06 single point with band energies (6 atoms, 32 k-points, bands at 6 k-points): 9 s on 16 vCPUs (AMD EPYC).", "r²SCAN single point, 2 runs (6 atoms): 5 s (60 k-points) and 13 s (245 k-points) on 4 vCPUs.", "r²SCAN single point with band energies, 3 runs (6 atoms, 60 k-points): from 8 s (bands at 11 k-points) to 18 s (bands at 116 k-points) on 4 vCPUs (AMD EPYC), summing to 35 s.", "r²SCAN+SOC single point with band energies (6 atoms, 60 k-points, with a search for the band edges over many further k-points): 13 s on 16 vCPUs (AMD EPYC).", "Together these used 9.4 vCPU-minutes.", "Of these, the runs added for a study of the band edges with spin–orbit coupling (methods run: r²SCAN, r²SCAN+SOC) used 7.0 vCPU-minutes.", "A calculation may also rest on runs that weren't added for it."]}}